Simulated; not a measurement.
{"formula": "LuBiSn2O7", "space_group": "Fd-3m", "property": "random alloy", "of": {"alloy": "(Lu1-xBix)2Sn2O7", "x": 0.5}, "method": {"name": "r²SCAN on a special quasirandom cell of 110 atoms, at 0 K and without the entropy of mixing; the gap is HSE06's without spin–orbit coupling, self-consistent on one k-point, plus what a dense mesh adds in the end members, and with degenerate band edges averaged", "program": "The DFT code, and icet 4.0 for the arrangement", "known_error": "We have no test on such alloys, and in our tests on seven alloys with a gap and no moments, whose interaction parameters were between 0 and 0.25 eV, those lay 0.03 eV from measured or fitted values on average, usually above."}, "notes": ["The distances are means over each shared site's 8 nearest atoms in the structure that is given, and leave out any bond that the cell has formed since."], "caution": "Some of these results are doubtful; see the notes after them.", "values": {"band_gap_eV": null, "end_members_gaps_in_this_structure_eV": {"Lu2Sn2O7": 4.42, "Bi2Sn2O7": 3.83}, "mixing_energy_meV_per_atom": -4.5, "interaction_parameter_eV_per_shared_site": -0.1, "formation_energy_eV_per_atom": -2.206, "density_g_per_cm3": 8.41, "volume_Å3_per_atom": 13.16, "volume_above_vegards_law_percent": 1.1, "mean_lengths_of_the_given_structures_bonds_Å": {"Lu–O": 2.44, "Bi–O": 2.54}}, "structure": {"origin_choice": 2, "cell": {"a": 10.501}, "sites": [[{"Lu": 0.5, "Bi": 0.5}, "16c", 0, 0, 0], ["Sn", "16d", 0.5, 0.5, 0.5], ["O", "8a", 0.125, 0.125, 0.125], ["O", "48f", 0.4167, 0.125, 0.125]], "relaxed_in": "r²SCAN", "starting_structure": "one between the relaxed Lu2Sn2O7 and Bi2Sn2O7, both begun in the structure of Lu2Sn2O7, which is a calculated one from the Materials Project"}, "ground_state": {"method": "r²SCAN", "program": "dft", "energy_above_hull_meV_per_atom": 7}, "notes_on_the_results": {"notes": ["The cell didn't keep the structure that is given, since the atoms of one kind of site moved 0.22 Å together, so its values are those of a distorted form.", "Its gap in HSE06 has no value. Taken as they stand, this cell's levels give 4.61 eV, but that is 0.5 eV above the line between the end members' gaps, which may come from a distortion that they weren't free to make, or from so small a cell's lack of the clusters that would narrow it.", "By a learned potential, Bi2Sn2O7 would distort in this structure and gain 19 meV per atom. Its energy and volume leave that out, while the alloy's cell was free to distort, so the mixing energy may be too low, and the departure from Vegard's law may be the distortion's.", "Among measured and predicted phases the hull is of Bi2Sn2O7 (Cc) and Lu2Sn2O7 (Fd-3m), and lies 12 meV per atom below the end members in this structure, from which the mixing energy is taken.", "The structure is the supercell's average, in Lu2Sn2O7's symmetry, and the atoms lie up to 0.34 Å from its sites. A learned potential took the relaxation's first steps, and DFT finished it.", "The formation energy is relative to rhombohedral Bi, hcp Lu (ferromagnetic in r²SCAN, unlike the real metal; the moments lower that metal by about 25 meV per Lu atom), grey Sn and O₂ molecules."]}, "run_times": {"this_property": ["r²SCAN single point, 3 runs (22 atoms): from 4 s (3×3×3 k-mesh) to 10 s (4×4×4 k-mesh, spin-polarised) on 4 vCPUs (AMD EPYC), summing to 20 s.", "r²SCAN relaxation (22 atoms, 4×4×4 k-mesh, 4 steps): 8 s on 4 vCPUs (AMD EPYC).", "r²SCAN single point with band energies, 2 runs (22 atoms, 4×4×4 k-mesh): 5 s (bands at 2 k-points) and 8 s (bands at 20 k-points) on 4 vCPUs (AMD EPYC).", "r²SCAN+SOC single point with band energies (22 atoms, 3×3×3 k-mesh, bands at 6 k-points): 6 s on 16 vCPUs (AMD EPYC).", "The learned potential PET-MAD, first guess at the structure, which DFT may not use (22 atoms): 17 s on 4 vCPUs (AMD EPYC).", "r²SCAN single point, 5 runs (22 atoms): from 10 s (3×3×3 k-mesh, spin-polarised) to 18 s (40 k-points) on 4 vCPUs (AMD EPYC), summing to 70 s.", "r²SCAN relaxation, 3 runs (22 atoms, 3×3×3 k-mesh): from 8 s (2 steps) to 13 s (6 steps) on 4 vCPUs (AMD EPYC), summing to 33 s.", "r²SCAN relaxation (110 atoms, 2×2×2 k-mesh, 7 steps): 2.4 min on 16 vCPUs (AMD EPYC).", "r²SCAN single point with band energies, 5 runs (22 atoms): from 8 s (3×3×3 k-mesh, bands at 6 k-points) to 14 s (3×3×3 k-mesh, bands at 21 k-points) on 4 vCPUs (AMD EPYC), summing to 50 s.", "r²SCAN single point with band energies (110 atoms, 1 k-point, bands at 20 k-points): 2.1 min on 16 vCPUs (AMD EPYC).", "The learned potential PET-MAD, relaxations of the shaken end members, with the choice of their supercell (110 atoms): 2.7 min on 4 vCPUs (AMD EPYC).", "HSE06 single point with band energies, 4 runs (22 atoms, bands at 4 k-points): from 15 s (16 k-points) to 33 s (5 k-points) on 16 vCPUs (AMD EPYC), summing to 1.8 min.", "icet and the learned potential PET-MAD, search for a special quasirandom structure, and its relaxation to start DFT from (110 atoms): 59 s on 4 vCPUs (Intel Xeon).", "r²SCAN+SOC single point with band energies, 2 runs (22 atoms, 5 k-points, bands at 4 k-points): 23 to 24 s each on 4 vCPUs (AMD EPYC).", "r²SCAN+SOC single point with band energies (110 atoms, 1 k-point, bands at 2 k-points): 89 s on 16 vCPUs (AMD EPYC).", "HSE06 single point with unfolded bands (110 atoms, 1 k-point, bands at 4 k-points): 44 min on 16 vCPUs (AMD EPYC).", "Together these used 14 vCPU-hours.", "Of these, the runs added for a random alloy's supercell (methods run: r²SCAN, a learned potential, HSE06, r²SCAN+SOC) used 14 vCPU-hours.", "A calculation may also rest on runs that weren't added for it.", "Its runs, timed or not, include those on its pure end members."]}}